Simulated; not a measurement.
{"formula": "Na3In3IrO8", "space_group": "R-3m", "property": "orbital make-up of the electronic states", "method": {"name": "r²SCAN, with Löwdin's projections of the states", "program": "our DFT code", "known_error": "In our tests on 61 crystals, our DFT code and VASP agreed within 0.05 eV on a centre and 1 point on a share nine times in ten, but another choice of orbitals often changes a share by 10 to 60% of itself, and typically moves a centre by 0.1 eV, or by 0.3 for an early metal's d and 0.7 for a metal's p."}, "notes": ["Our DFT code projects the states on free atoms' orbitals, made orthogonal by Löwdin's method, and our own script averages over energy, so counts and shares are approximate.", "A shell's centre is the mean energy of the middle 80% of its filled states, over all its element's atoms, and its marks are the means around their 10% and 90% points. Its count includes its share of the bonds, so a formally empty shell has one too.", "What a shell has below the lowest energy that is counted, as in the 2s bands of N, O and F, is left out, so its count can be short.", "Energies are from the valence-band top, and states are counted down to −12 eV, or −17 for In 5s. A shell may have gaps between its marks, so its centre is a mean and needn't be a level. Weight in a distant band can pull a mark far out, and the centre too.", "The shares of the highest filled and the lowest empty state are means over any states that are degenerate with them. Those within 0.3 eV can differ, since a flatter band nearby can outweigh that state.", "The rest of the states lies in shells that aren't named, such as most elements' outer s, or in no orbital, as between the atoms. Most metals' empty p shells aren't projected on, so their neighbours' counts and shares take in part of that weight.", "These states are calculated without spin–orbit coupling, which would split In 5p and Ir 5d.", "The remaining notes are on the crystal's structure and ground state.", "The magnetic orders were compared without spin–orbit coupling, which is strong on Ir, and can change which is lowest.", "r²SCAN can choose the wrong magnetic order, or give one to a crystal that really has none."], "caution": "The crystal's structure or ground state is in some doubt; see the notes after the results.", "structure": {"cell": {"a": 6.441, "c": 16.219}, "sites": [["Na", "9d", 0.5, 0, 0.5], ["In", "9e", 0.5, 0, 0], ["Ir", "3a", 0, 0, 0], ["O", "6c", 0, 0, 0.2622], ["O", "18h", 0.1548, 0.8452, 0.0661]], "relaxed_in": "r²SCAN", "starting_structure": "a calculated one from the Alexandria database"}, "values": {"filled_shells": {"In 5s": {"electrons_per_atom": 0.6, "centre_eV": -5.78, "lower_mark_eV": -6.8, "upper_mark_eV": -2.3}, "In 5p": {"electrons_per_atom": 0.7, "centre_eV": -4.4, "lower_mark_eV": -6.0, "upper_mark_eV": -2.4}, "Ir 5d": {"electrons_per_atom": 6.7, "centre_eV": -3.13, "lower_mark_eV": -6.3, "upper_mark_eV": -0.2}, "O 2p": {"electrons_per_atom": 5.0, "centre_eV": -3.49, "lower_mark_eV": -5.9, "upper_mark_eV": -1.8}}, "shares_within_0.3_eV_of_the_valence_band_top_percent": {"Ir 5d": 60, "O 2p": 34, "In 5s": 2, "In 5p": 2, "the rest": 2}, "shares_within_0.3_eV_of_the_conduction_band_bottom_percent": {"Ir 5d": 64, "O 2p": 27, "In 5s": 4, "In 5p": 1, "the rest": 3}, "shares_of_the_highest_filled_state_percent": {"Ir 5d": 64, "O 2p": 32, "In 5p": 3, "the rest": 1}, "shares_of_the_lowest_empty_state_percent": {"Ir 5d": 52, "O 2p": 25, "In 5s": 12, "the rest": 11}, "other_spins_edge_below_the_valence_band_top_eV": 0.25, "other_spins_edge_above_the_conduction_band_bottom_eV": 1.42, "top_and_bottom_have_opposite_spins": false}, "ground_state": {"method": "r²SCAN", "program": "our DFT code", "energy_above_hull_meV_per_atom": 36, "magnetic_order": "ferromagnetic", "kind_of_order_is_decided_in_this_method": false}, "notes_on_the_results": {"notes": ["The remaining notes are on the crystal's structure and ground state.", "The magnetic order is undecided, since the lowest states are too close to rank with confidence.", "Without a U, the gap in r²SCAN of a compound with moments on an open d shell can be several times too narrow.", "Spin–orbit coupling takes the ground state's largest spin moment from 0.51 to 0.24 μB."]}, "run_times": {"this_property": ["Our DFT code, r²SCAN single point with density of states (15 atoms, 6×6×6 k-mesh, 11×11×11 k-mesh for the density of states, spin-polarised): 45 s on 16 vCPUs (Intel Xeon)."]}}